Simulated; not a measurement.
{"formula": "SrSi", "space_group": "Cmcm", "property": "optical response and colour of a metal", "method": {"name": "r²SCAN", "program": "dft", "known_error": "In our tests on 21 metals, its reflectance near 633 nm missed the measured one by 4 percentage points in the median, but by 19 to 28 in copper, TiN and AuAl₂, and in an earlier test by 38 in VN."}, "notes": ["The spectrum is that of independent particles, without local fields or spin–orbit coupling. The free electrons' damping isn't calculated, but taken as 0.1 eV. The transitions between bands are smeared by 0.1 eV, and their lifetimes, which would smooth peaks and dips, are left out.", "A reflectance is a flat surface's at normal incidence, and the colour is that of its mirror reflection in daylight. They and ε are means over polarisations. The film is free-standing and has that mean ε, and the sunlight is AM1.5G. The sphere is far smaller than the wavelength, and a value for a range is a mean over photon energy.", "The lowest plasmon is taken as the first energy at which ε₁ rises through zero with an ε₂ under 2, or under 5 if that zero is sharp. The strongest peak of energy loss can lie far higher. Over 8 eV ε₁ often grazes zero, so the plasmon can be many eV wide, and another zero could have counted. Its energy hasn't been tested against measurement.", "The remaining notes are on the crystal's structure and ground state.", "A crystal with this formula and space group has been made, but this one began from another, predicted structure, and needn't have the same arrangement of atoms."], "values": {"unscreened_plasma_energy_of_free_electrons_eV": 2.26, "least_unscreened_plasma_energy_over_polarisations_eV": 1.54, "polarisation_of_plasmon_and_onset": "along a", "lowest_plasmon_eV": 12.31, "interband_onset_eV": null, "reflectance_percent": {"450 nm": 41, "550 nm": 36, "633 nm": 34, "650 nm": 34}, "permittivity_at_633_nm": {"ε1": 10, "ε2": 8.2}, "interband_ε2": {"0.5 eV": 14, "0.75 eV": 9.2, "1 eV": 5.1, "1.25 eV": 6.5, "1.5 eV": 6.1, "2 eV": 8.4, "3 eV": 14, "5 eV": 6.9}, "colour_CIELAB": {"L*": 67, "a*": 0, "b*": -5, "C*": 5}, "sunlight_absorbed_by_an_opaque_piece_percent": 64, "daylight_through_a_10_nm_film_percent": 39, "width_of_hyperbolic_range_eV": 0.0, "absorption_of_a_small_sphere_in_water_um2_per_um3": {"400 to 700 nm": 9.8, "700 to 1350 nm": 6.9}, "mean_interband_ε2_from_800_to_2500_nm": 7.4}, "structure": {"cell": {"a": 4.82, "b": 13.698, "c": 6.746}, "sites": [["Sr", "4c", 0, 0.0485, 0.25], ["Sr", "4c", 0, 0.7748, 0.25], ["Si", "8f", 0, 0.4139, 0.0697]], "relaxed_in": "r²SCAN", "starting_structure": "a calculated one from the Alexandria database"}, "ground_state": {"method": "r²SCAN", "program": "dft", "energy_above_hull_meV_per_atom": 20, "magnetic_order": "none"}, "notes_on_the_results": {"notes": ["The free electrons' plasma energy is 2.26 eV (2.6 along a, 1.5 along b and 2.5 along c). The plasmon is given for light polarised along a, where the crystal conducts best. That polarisation's ε₁ first rises through zero at 1.12 eV, but with an ε₂ of 4.4 that is too damped to count as a plasmon. With such a loss a zero counts only if its width is under a fifth of its energy, and this one's width is 0.57 eV. The lowest zero that is sharp, or has little loss, is the plasmon at 12.31 eV.", "Up to 8 eV, the mean ε₂ of the transitions between bands has a local peak of 15 at 3.0 eV. For light polarised along a, the ε₂ of the transitions between bands is already over 1 at 0.3 eV, the lowest energy that is looked at, so no onset is given. A clear window, in which it stays under 1 just above the plasmon, is looked for only where the plasmon lies under 5 eV.", "At 633 nm, by axis, ε is 7.7 + 3.0i along a, 9.8 + 11i along b and 13 + 10i along c. Depending on the polarisation, it reflects 24% along a, 39% along b and 39% along c, a contrast of 15 points.", "Between 0.5 and 5 eV, a small sphere of it in water absorbs with its most prominent peak at 0.97 eV, where its cross-section for each volume is 10 μm² per μm³ and ε is −2.9 + 5.4i for the polarisation that absorbs most. By 5 eV that cross-section has risen further, to 74. The sphere's plasmon needs ε₁ near −3.5 and a small ε₂.", "From 3.08 eV to 5.01 eV, ε₁ is negative for one polarisation and positive for another, and that is the widest of several such stretches. But to count as hyperbolic it has to be larger in size than ε₂ in both, and no such range is 0.05 eV wide. Within that stretch it comes nearest at 3.96 eV, where ε is 2.8 + 8.0i along a, −3.2 + 8.8i along b and −1.5 + 9.7i along c.", "The remaining notes are on the crystal's structure and ground state.", "The crystal lies 20 meV per atom above another structure of this formula, a measured one (COD 1538529) in space group Cmcm too but with its atoms arranged differently."]}, "run_times": {"this_property": ["r²SCAN single point with independent-particle optics (8 atoms, 320 k-points, 80-point k-mesh for the optics, 110 bands, k·p interpolation between the k-points): 90 s on 4 vCPUs (Intel Xeon)."]}}